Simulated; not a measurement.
{"molecule": "SiH2(OEt)2", "what": "How diethoxysilane ionises, takes up an electron and breaks into ions, in the gas", "formula": "C4H12O2Si", "ligands": {"OEt": "ethoxo"}, "about": "Each species is calculated as one molecule in vacuum, in its lowest form found. Molecules are chosen to fill series, and some have never been made.", "series": ["The ions of Si(OEt)2X2, in the gas", "The ions of SiH2X2, in the gas", "The ions of SiHₙ(OEt)2, in the gas", "The ions of SiH₄₋ₙ(OEt)ₙ, in the gas", "The ions of SiH2(OEt)ₙ, in the gas", "Ions by the loss of X from Si(OEt)2X2, in the gas", "Ions by the loss of H from SiH2X2, in the gas", "Ions by the loss of H from SiH₄₋ₙ(OEt)ₙ, in the gas", "Ions by the loss of H from SiH2(OEt)ₙ, in the gas", "Ions by the loss of OEt from Si(OEt)2X2, in the gas", "Ions by the loss of X from SiH2X2, in the gas", "Ions by the loss of OEt from SiHₙ(OEt)2, in the gas", "Ions by the loss of OEt from SiH₄₋ₙ(OEt)ₙ, in the gas"], "method": {"program": "PySCF 2.15.1, with density fitting. Our own code converges most of its orbitals, by direct minimisation, moves the atoms, and does some of its sums in a faster order.", "structures": "Relaxed in ωB97X-D3(BJ) and def2-TZVP (def2-SVP on C and H past 12 atoms), with core potentials beyond Kr, and with diffuse s and p functions for an anion. Differences of its forces gave the harmonic vibrations. Hirshfeld's charges and spins rest on spherical, spin-restricted Hartree–Fock atoms in their ground configurations, with fractional fillings.", "search": "A neutral's shapes, conformers and spins were searched with the learned potential OrbMol-v2, and then with DFT. Each ion was relaxed in its likely spins, first in def2-SVP, from the neutral's structure, from forms that the potential proposed and, with up to 8 atoms, from stretched and bent ones. It's the lowest form that any start reached, even if its bonds changed. Other isomers weren't searched for, and may lie lower.", "energies": "Differences of single points on those structures, with all electrons and scalar relativity (X2C), in x2c-TZVPPall with diffuse s, p and d functions (on H, x2c-TZVPall with a diffuse s). Each electronic state is the lowest found in ωB97X-D3(BJ), and the other methods start from it. Open shells are unrestricted, and so is a singlet where that was found to lower it. The main method is ωB97M-V, whose VV10 term is added after convergence, and B2GP-PLYP is a double hybrid. Each species has the spin that is lowest in ωB97M-V, unless all three other functionals put another lower. PBE0, and r²SCAN more so, tend to spread a hole or an extra electron too widely, which makes such ions too stable. An anion counts only if it holds its electron, in ωB97M-V and at its own structure, since the energy of one that doesn't depends on the basis.", "CCSD(T)": "On BHandHLYP's determinant of the same state, in x2c-QZVPPall with diffuse s to f functions (on H, x2c-TZVPPall with diffuse s and p). The empty orbitals are cut to the natural ones with fillings over about 10⁻⁴, and MP2 adds the rest. The valence is correlated, with the outer core of groups 1 to 12 and the filled d shell of groups 13 and 14. It isn't extrapolated to a complete basis.", "shared_terms": "Every method's value includes the same spin–orbit shift, from two-component X2C with Boettger's screening, in a split-valence basis, with 30% exact and 70% non-collinear Slater exchange, whose spin part is scaled where a transition metal's spin would otherwise change. In tests that scaling itself lowered a state by up to 0.14 eV (2% of an ionisation energy), and which states had it isn't recorded. The shift can also miss much of a degenerate level's lowering, which matters most in small radicals of heavy metals. Adiabatic values and thresholds are for 0 K, with the same unscaled zero-point energies. Vertical ones have none. An affinity is positive where the anion lies below the neutral.", "neutrals_whose_search_was_refined_in_PBE0-D3(BJ)_in_dft": ["SiH(OEt)2", "SiH2(OEt)", "OEt"]}, "checks_against_measurements": ["On 58 measured vertical ionisation energies of main-group molecules (all closed-shell, and mostly halides, hydrides and organics), ωB97M-V is off by a mean of 0.14 eV (1.3%), which passes the limit of 3% that was set beforehand, as do its trends. It had no case like this one, so this counts as unchecked.", "On 34 measured adiabatic ionisation energies of main-group molecules (mostly small hydrides, halides and alkyls, and none of Ga, In, Sn or Zn), ωB97M-V is off by a mean of 0.16 eV (1.6%), which passes the limit of 3% that was set beforehand, as do its trends. It had no case like this one, so this counts as unchecked.", "On 16 measured thresholds of dissociative ionisation (of halomethanes, three hydrides and three carbonyls), ωB97M-V is off by a mean of 0.25 eV (2.1%), which passes the limit of 3% that was set beforehand, as do its trends. It had no case like this one, so this counts as unchecked.", "Vertical affinities and the other thresholds have no check of their own."], "check_of_the_search": "120 of these molecules, of up to 25 atoms, were drawn at random and calculated again from other starts, with twice the search. Of 63 main-group ones, 59 kept their ionisation energies and adiabatic affinity within 0.05 eV (about 0.5% of an ionisation energy), and in 1 a value changed by over 0.2 eV or only one search found the ion. Of 57 with a transition metal, 54 kept their ionisation energies and adiabatic affinity within 0.05 eV (about 0.5% of an ionisation energy), and in none a value changed by over 0.2 eV or only one search found the ion.", "check_in_a_second_code": "Psi4 1.11 repeated ωB97M-V's single points for 56 small molecules drawn at random, from its own first guess and with no search for the electronic state. Of 99 adiabatic ionisation energies and affinities, 88 agree within 0.02 eV (about 0.2% of an ionisation energy, or 1% of an affinity), and 9 differ by over 0.1 eV. In 8 of those Psi4's total energies are the higher, as they would be if it stopped in a higher state. The median difference is 0.3 meV. ", "doubts": ["Some of these results are doubtful; see the notes after them."], "ionisation": {"vertical_ionisation_energy": {"eV": {"ωB97M-V": 10.39, "PBE0-D3(BJ)": 9.96, "r²SCAN-D4": 9.63, "B2GP-PLYP-D3(BJ)": 10.59, "CCSD(T)": 10.59}, "agreement": "They agree on its sign, and span 0.96 eV (9% of ωB97M-V's).", "of_which_eV": {"spin–orbit": 0.0}}, "adiabatic_ionisation_energy": {"eV": {"ωB97M-V": 9.63, "PBE0-D3(BJ)": 9.41, "r²SCAN-D4": 9.21, "B2GP-PLYP-D3(BJ)": 9.76, "CCSD(T)": 9.87}, "agreement": "They agree on its sign, and span 0.66 eV (7% of ωB97M-V's).", "of_which_eV": {"zero-point": -0.14, "spin–orbit": 0.0}}, "the_ion's_relaxation_from_the_neutral's_structure_in_ωB97M-V_eV": -0.62, "the_orbital_that_is_emptied_in_ωB97M-V": {"percent_on": {"O 2p": 70, "H 1s": 16, "C 2p": 12}, "rms_radius_Å": 2.0, "without_that_electron_it_is_a": "doublet"}}, "attachment": {"notes": ["At the neutral's structure, SiH2(OEt)2⁻ isn't bound in these calculations, so no vertical affinity is given.", "No form of SiH2(OEt)2⁻ was found that holds its electron and lies less than 1 eV above SiH2(OEt)2, in ωB97X-D3(BJ) and without zero-point energy."]}, "breaking": {"a_threshold_is": "The least energy that an electron has to bring, for two parts at rest in their lowest forms. An ion can appear later than that, since no barrier or rate of breaking is calculated, and attachment happens only at the molecule's resonances, which aren't calculated either. A negative threshold means that the step gives out energy. To break a bond into neutrals or an ion pair, an electron usually has to excite the molecule first, which can take several eV more than the energy given. Only the breaks that are listed were calculated, and another, such as one within a ligand or the loss of H2 or HX, may need less.", "breaks": [{"parts": [{"species": "SiH(OEt)2", "name": "diethoxohydridosilicon", "spins": {"SiH(OEt)2": "doublet", "SiH(OEt)2⁺": "singlet", "SiH(OEt)2⁻": "singlet"}, "in_ωB97M-V_eV": {"adiabatic ionisation energy": 6.04, "adiabatic electron affinity": 1.41}}, {"species": "H", "name": "hydrogen atom", "spins": {"H": "doublet", "H⁺": "singlet", "H⁻": "singlet"}, "in_ωB97M-V_eV": {"adiabatic ionisation energy": 13.45, "adiabatic electron affinity": 0.76}}], "thresholds": [{"bond dissociation energy at 0 K": "SiH2(OEt)2 → SiH(OEt)2 + H", "eV": {"ωB97M-V": 4.07, "PBE0-D3(BJ)": 3.82, "r²SCAN-D4": 3.82, "B2GP-PLYP-D3(BJ)": 3.95, "CCSD(T)": 4.07}, "agreement": "They agree on its sign, and span 0.25 eV (6% of ωB97M-V's).", "of_which_eV": {"zero-point": -0.28, "spin–orbit": 0.0}}, {"dissociative ionisation": "e⁻ + SiH2(OEt)2 → SiH(OEt)2⁺ + H + 2 e⁻", "eV": {"ωB97M-V": 10.11, "PBE0-D3(BJ)": 10.06, "r²SCAN-D4": 10.11, "B2GP-PLYP-D3(BJ)": 10.04, "CCSD(T)": 10.21}, "agreement": "They agree on its sign, and span 0.17 eV (2% of ωB97M-V's).", "of_which_eV": {"zero-point": -0.22, "spin–orbit": 0.0}, "dissociation_energy_of_SiH2(OEt)2⁺_into_these_in_ωB97M-V_eV": 0.49}, {"dissociative ionisation": "e⁻ + SiH2(OEt)2 → SiH(OEt)2 + H⁺ + 2 e⁻", "eV": {"ωB97M-V": 17.52, "PBE0-D3(BJ)": 17.46, "r²SCAN-D4": 17.42, "B2GP-PLYP-D3(BJ)": 17.53, "CCSD(T)": 17.67}, "agreement": "They agree on its sign, and span 0.25 eV (1% of ωB97M-V's).", "of_which_eV": {"zero-point": -0.28, "spin–orbit": 0.0}, "dissociation_energy_of_SiH2(OEt)2⁺_into_these_in_ωB97M-V_eV": 7.9}, {"dissociative attachment": "e⁻ + SiH2(OEt)2 → SiH(OEt)2⁻ + H", "eV": {"ωB97M-V": 2.66, "PBE0-D3(BJ)": 2.62, "r²SCAN-D4": 2.68, "B2GP-PLYP-D3(BJ)": 2.76, "CCSD(T)": 2.72}, "agreement": "They agree on its sign, and span 0.14 eV (5% of ωB97M-V's).", "of_which_eV": {"zero-point": -0.33, "spin–orbit": 0.0}}, {"dissociative attachment": "e⁻ + SiH2(OEt)2 → SiH(OEt)2 + H⁻", "eV": {"ωB97M-V": 3.31, "PBE0-D3(BJ)": 3.24, "r²SCAN-D4": 3.14, "B2GP-PLYP-D3(BJ)": 3.44, "CCSD(T)": 3.35}, "agreement": "They agree on its sign, and span 0.30 eV (9% of ωB97M-V's).", "of_which_eV": {"zero-point": -0.28, "spin–orbit": 0.0}}, {"ion pair": "e⁻ + SiH2(OEt)2 → SiH(OEt)2⁺ + H⁻ + e⁻", "eV": {"ωB97M-V": 9.35, "PBE0-D3(BJ)": 9.48, "r²SCAN-D4": 9.43, "B2GP-PLYP-D3(BJ)": 9.53, "CCSD(T)": 9.49}, "agreement": "They agree on its sign, and span 0.18 eV (2% of ωB97M-V's).", "of_which_eV": {"zero-point": -0.22, "spin–orbit": 0.0}}]}, {"parts": [{"species": "SiH2(OEt)", "name": "ethoxodihydridosilicon", "spins": {"SiH2(OEt)": "doublet", "SiH2(OEt)⁺": "singlet", "SiH2(OEt)⁻": "singlet"}, "in_ωB97M-V_eV": {"adiabatic ionisation energy": 6.77, "adiabatic electron affinity": 1.39}}, {"species": "OEt", "name": "ethoxyl radical", "spins": {"OEt": "doublet", "OEt⁺": "singlet", "OEt⁻": "singlet"}, "in_ωB97M-V_eV": {"adiabatic ionisation energy, to OEt⁺ (rearranged)": 6.28, "adiabatic electron affinity": 1.55}, "notes": ["OEt⁺ has 1 stretched or broken C–H bond (1.89 Å) and 1 new O–H contact at a bonding distance (0.98 Å).", "In the search's def2-SVP, the lowest form with the neutral's bonds is a triplet 3.9 eV higher, which may not be a minimum."]}], "thresholds": [{"bond dissociation energy at 0 K": "SiH2(OEt)2 → SiH2(OEt) + OEt", "eV": {"ωB97M-V": 5.01, "PBE0-D3(BJ)": 4.7, "r²SCAN-D4": 4.66, "B2GP-PLYP-D3(BJ)": 5.01, "CCSD(T)": 5.1}, "agreement": "They agree on its sign, and span 0.44 eV (9% of ωB97M-V's).", "of_which_eV": {"zero-point": -0.26, "spin–orbit": 0.0}}, {"dissociative ionisation": "e⁻ + SiH2(OEt)2 → SiH2(OEt)⁺ + OEt + 2 e⁻", "eV": {"ωB97M-V": 11.78, "PBE0-D3(BJ)": 11.69, "r²SCAN-D4": 11.69, "B2GP-PLYP-D3(BJ)": 11.82, "CCSD(T)": 11.97}, "agreement": "They agree on its sign, and span 0.28 eV (2% of ωB97M-V's).", "of_which_eV": {"zero-point": -0.22, "spin–orbit": 0.0}, "dissociation_energy_of_SiH2(OEt)2⁺_into_these_in_ωB97M-V_eV": 2.15}, {"dissociative ionisation": "e⁻ + SiH2(OEt)2 → SiH2(OEt) + OEt⁺ (rearranged) + 2 e⁻", "eV": {"ωB97M-V": 11.29, "PBE0-D3(BJ)": 11.11, "r²SCAN-D4": 11.1, "B2GP-PLYP-D3(BJ)": 11.29, "CCSD(T)": 11.42}, "agreement": "They agree on its sign, and span 0.32 eV (3% of ωB97M-V's).", "of_which_eV": {"zero-point": -0.14, "spin–orbit": 0.0}, "dissociation_energy_of_SiH2(OEt)2⁺_into_these_in_ωB97M-V_eV": 1.66}, {"dissociative attachment": "e⁻ + SiH2(OEt)2 → SiH2(OEt)⁻ + OEt", "eV": {"ωB97M-V": 3.62, "PBE0-D3(BJ)": 3.48, "r²SCAN-D4": 3.49, "B2GP-PLYP-D3(BJ)": 3.83, "CCSD(T)": 3.78}, "agreement": "They agree on its sign, and span 0.35 eV (10% of ωB97M-V's).", "of_which_eV": {"zero-point": -0.32, "spin–orbit": 0.0}}, {"dissociative attachment": "e⁻ + SiH2(OEt)2 → SiH2(OEt) + OEt⁻", "eV": {"ωB97M-V": 3.46, "PBE0-D3(BJ)": 3.24, "r²SCAN-D4": 3.16, "B2GP-PLYP-D3(BJ)": 3.4, "CCSD(T)": 3.45}, "agreement": "They agree on its sign, and span 0.30 eV (9% of ωB97M-V's).", "of_which_eV": {"zero-point": -0.26, "spin–orbit": 0.0}}, {"ion pair": "e⁻ + SiH2(OEt)2 → SiH2(OEt)⁻ + OEt⁺ (rearranged) + e⁻", "eV": {"ωB97M-V": 9.89, "PBE0-D3(BJ)": 9.89, "r²SCAN-D4": 9.93, "B2GP-PLYP-D3(BJ)": 10.11, "CCSD(T)": 10.09}, "agreement": "They agree on its sign, and span 0.22 eV (2% of ωB97M-V's).", "of_which_eV": {"zero-point": -0.21, "spin–orbit": 0.0}}]}], "notes": ["In ωB97M-V the lowest dissociative ionisation here is e⁻ + SiH2(OEt)2 → SiH(OEt)2⁺ + H + 2 e⁻, at 10.11 eV. It's the lowest in the other methods too.", "In ωB97M-V the lowest dissociative attachment here is e⁻ + SiH2(OEt)2 → SiH(OEt)2⁻ + H, at 2.66 eV. It's the lowest in the other methods too."]}, "structures": [{"species": "SiH2(OEt)2", "spin": "singlet", "starts_relaxed": {"by the learned potential": 36, "by DFT": 3}, "in_ωB97X-D3(BJ)": {"parts": [{"part": "Si", "count": 1, "Hirshfeld_charge_e": 0.44}, {"part": "H", "count": 2, "distances_Å": {"Si–H": 1.483}, "Hirshfeld_charge_e": -0.08}, {"part": "OEt", "count": 2, "distances_Å": {"Si–O": 1.641}, "Hirshfeld_charge_e": -0.14}], "angles_degrees": {"H–Si–H": [114], "H–Si–O": [105, 110], "O–Si–O": [113]}, "zero_point_energy_eV": 4.38, "atoms_Å": "Si 0.000 0.000 0.000; H -0.736 0.279 -1.257; H 1.066 0.988 0.293; C 2.131 -3.345 0.164; C 1.530 -2.076 0.738; O 0.653 -1.489 -0.220; H 2.808 -3.815 0.894; H 2.701 -3.123 -0.751; H 1.337 -4.065 -0.091; H 0.969 -2.299 1.663; H 2.327 -1.357 1.004; C -2.170 -2.003 1.801; C -2.283 -0.569 1.306; O -1.016 0.084 1.283; H -1.706 -2.028 2.799; H -1.558 -2.608 1.115; H -3.169 -2.463 1.872; H -2.737 -0.546 0.297; H -2.936 0.018 1.971"}}, {"species": "SiH2(OEt)2⁺", "spin": "doublet", "⟨S²⟩_in_ωB97M-V": 0.75, "starts_relaxed": {"by the learned potential": 36, "by DFT": 3}, "in_ωB97X-D3(BJ)": {"parts": [{"part": "Si", "count": 1, "Hirshfeld_charge_e": 0.54, "Hirshfeld_spin": 0.03}, {"part": "H", "count": 2, "distances_Å": {"Si–H": 1.475}, "Hirshfeld_charge_e": -0.02, "Hirshfeld_spin": 0.03}, {"part": "OEt", "count": 1, "distances_Å": {"Si–O": 1.761}, "Hirshfeld_charge_e": 0.48, "Hirshfeld_spin": 0.9}, {"part": "OEt", "count": 1, "distances_Å": {"Si–O": 1.602}, "Hirshfeld_charge_e": 0.02, "Hirshfeld_spin": 0.0}], "angles_degrees": {"H–Si–H": [115], "H–Si–O": [100, 117], "O–Si–O": [102]}, "zero_point_energy_eV": 4.238, "atoms_Å": "Si 0.000 0.000 0.000; H -1.149 -0.805 -0.457; H 0.287 1.202 -0.807; C 3.275 -2.464 -0.377; C 2.259 -1.598 0.309; O 1.316 -1.049 -0.518; H 3.984 -2.856 0.367; H 3.834 -1.886 -1.128; H 2.786 -3.312 -0.879; H 1.697 -2.084 1.157; H 2.675 -0.751 0.927; C -1.856 1.229 2.132; C -0.431 0.934 2.554; O 0.250 0.100 1.579; H -2.445 0.304 2.032; H -1.887 1.785 1.177; H -2.349 1.863 2.884; H 0.161 1.855 2.667; H -0.395 0.380 3.502"}}], "notes_on_the_results": {"doubts": ["OEt keeps 1 imaginary mode, of up to 64i cm⁻¹, which pushing the atoms that way didn't remove."]}, "run_times": ["search over shapes, conformers and spins, with the learned potential OrbMol-v2 (19 atoms): 64 s on 4 vCPUs (AMD EPYC).", "ωB97X-D3(BJ) relaxations of a neutral species, with its vibrations, and its single points in four functionals and with spin–orbit coupling, and its ions at that structure, its Hartree–Fock orbitals and its dipole in small fields, in PySCF, 2 runs (18 to 19 atoms): 497 to 798 s each on 8 vCPUs (AMD EPYC).", "CCSD(T) in a quadruple-zeta basis, in PySCF, 9 runs (18 to 19 atoms): 433 to 5,116 s each on 16 vCPUs (AMD EPYC, Intel Xeon).", "search over the ions' shapes, conformers and spins, with the learned potential OrbMol-v2, 4 runs (8 to 19 atoms): 45 to 162 s each on 4 vCPUs (AMD EPYC, Intel Xeon).", "ωB97X-D3(BJ) relaxations of a cation, with its vibrations, and its single points in four functionals and with spin–orbit coupling, in PySCF, 2 runs (18 to 19 atoms): 457 to 981 s each on 8 vCPUs (AMD EPYC).", "ωB97X-D3(BJ) relaxations of an anion, in PySCF (19 atoms): 538 s on 8 vCPUs (AMD EPYC).", "ωB97X-D3(BJ) relaxations of an anion, with its vibrations, and its single points in four functionals and with spin–orbit coupling, in PySCF (18 atoms): 941 s on 8 vCPUs (AMD EPYC).", "ωB97X-D3(BJ) relaxations of a neutral species, with its vibrations, and its single points in four functionals and with spin–orbit coupling, and its ions at that structure, its Hartree–Fock orbitals and its dipole in small fields, in PySCF, 3 runs (1 to 11 atoms): 6 to 618 s each on 4 vCPUs (AMD EPYC).", "CCSD(T) in a quadruple-zeta basis, in PySCF, 6 runs (1 to 8 atoms): 4 to 244 s each on 4 vCPUs (AMD EPYC).", "ωB97X-D3(BJ) relaxations of a cation, with its vibrations, and its single points in four functionals and with spin–orbit coupling, in PySCF, 3 runs (1 to 11 atoms): 4 to 351 s each on 4 vCPUs (AMD EPYC, Intel Xeon).", "ωB97X-D3(BJ) relaxations of an anion, with its vibrations, and its single points in four functionals and with spin–orbit coupling, in PySCF, 3 runs (1 to 11 atoms): 4 to 430 s each on 4 vCPUs (AMD EPYC, Intel Xeon).", "CCSD(T) in a quadruple-zeta basis, in PySCF, 3 runs (11 atoms): 84 to 398 s each on 8 vCPUs (AMD EPYC)."]}